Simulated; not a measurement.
{"formula": "Sr6Sc2Al4O15", "space_group": "C2", "property": "point defect", "of": {"defect": "Sr vacancy", "site": ["Sr", "4c", 0.1621, 0.5464, 0.9722]}, "method": {"name": "DD-RSH-CAM supercell at one k-point, with the atoms held where r²SCAN left them after a search in PBEsol, and corrected for its size", "program": "VASP 6.6.1, with our DFT code for the band gap and the permittivities, and pydefect 0.10.1 for the correction"}, "notes": ["At a charge of 0 or above, the vacancy's holes can bond the anions around it in many ways. So further starting structures brought those anions together, or moved one towards the empty site. The most promising new structures, if any, were also relaxed in r²SCAN, and count where it finds them clearly lower. A still lower one isn't ruled out.", "Only the nearest neighbours are listed, so longer bonds may be left out.", "The remaining notes are on the crystal's structure and ground state.", "The gap in r²SCAN is typically 20 to 30% too narrow, by our tests."], "caution": "Some of these results are doubtful; see the notes after them.", "structure": {"cell": {"a": 17.215, "b": 5.626, "c": 7.559, "beta": 91.33}, "sites": [["Sr", "2a", 0, 0, 0], ["Sr", "2b", 0, 0.9401, 0.5], ["Sr", "4c", 0.1621, 0.5464, 0.9722], ["Sr", "4c", 0.1736, 0.5268, 0.4983], ["Sc", "4c", 0.1583, 0.0263, 0.2489], ["Al", "4c", 0.0153, 0.5007, 0.2283], ["Al", "4c", 0.1923, 0.0352, 0.7552], ["O", "2a", 0, 0.4846, 0], ["O", "4c", 0.0549, 0.2225, 0.2779], ["O", "4c", 0.0707, 0.6064, 0.6894], ["O", "4c", 0.0874, 0.7222, 0.2537], ["O", "4c", 0.1401, 0.03, 0.9535], ["O", "4c", 0.1616, 0.0296, 0.5303], ["O", "4c", 0.2383, 0.3012, 0.2278], ["O", "4c", 0.2472, 0.3006, 0.7664]], "relaxed_in": "r²SCAN", "starting_structure": "a guess, made by putting other elements into another crystal's structure, and relaxing or resizing it with learned potentials"}, "values": {"host_band_gap_eV": 7.46, "stable_charges": [2, 0, -2], "transition_levels": [{"charges": "+2/0", "above_valence_band_eV": 1.8, "below_conduction_band_eV": 5.66}, {"charges": "0/-2", "above_valence_band_eV": 2.36, "below_conduction_band_eV": 5.1}]}, "ground_state": {"method": "r²SCAN", "program": "our DFT code", "energy_above_hull_meV_per_atom": 0, "magnetic_order": "none"}, "notes_on_the_results": {"notes": ["Charges from +2 to −2 were calculated, in a supercell of 108 atoms whose images lie 11.7 Å apart. There, at one mean-value k-point, away from Γ, VASP relaxed 61 defect structures with PBEsol, and then, with r²SCAN, the best at each charge that the defect held. A relaxation stops, often at its first step in the second functional, once it is predicted to gain under 4 meV more in the first or 8 meV in the second, and that gain is counted. One that runs out of steps may have up to 50 meV left. The size correction (after Kumagai and Oba) uses a static permittivity of 13.2 to 18.2 by axis. Of three sites it is on the one that is lowest at a charge of −2, by 0.18 and 0.61 eV in PBEsol. Its other charges were started only there, and on another site its levels may differ. Of the four sites that Sr has, only three were calculated.", "VASP then ran DD-RSH-CAM on five of the defect's structures and on the perfect cell, with the atoms held. Those are the states that were stable in r²SCAN or might become so, and the hybrid hasn't tested any other charge. The valence-band top is the perfect cell's highest level, moved by r²SCAN's step from its k-point to the true top, and the gap of 7.5 eV is DD-RSH-CAM's by our DFT code. DD-RSH-CAM's share of exact exchange falls from 100% at short range to 30% at long range, which is the inverse of the crystal's electronic permittivity, and is half way between at 0.3 Å.", "As the Fermi level rises through the gap, the defect's charge goes from +2 to 0, then −2. (+2/0) lies 1.80 eV above the valence-band top and 5.66 eV below the conduction-band bottom. It takes more than one electron at once (negative U), and there the charge +1 lies 0.49 eV higher. (0/−2) lies 2.36 eV above the valence-band top and 5.10 eV below the conduction-band bottom. It takes more than one electron at once (negative U), and there the charge −1 lies 0.24 eV higher.", "Counting from the valence-band top, the study from r²SCAN's energies, in HSE06's gap of 5.8 eV, has (+2/0) at 0.54 eV; (0/−2) at 1.11 eV. That puts (+2/0) 5.24 eV and (0/−2) 4.67 eV below HSE06's conduction-band bottom.", "At a charge of −2, its 9 nearest O (at first 2.57 to 2.93 Å away) move by 0.1 to 0.3 Å outwards. At a charge of 0, one O atom nearby moves 1.5 Å towards the site, and then has 2 Al at 1.78 to 1.83 Å and 1 Sr at 2.58 Å, while 2 other O atoms move 0.8 Å, and two O have formed a bond of 1.53 Å. At a charge of +2, one O atom nearby moves 1.5 Å, and then has 1 O at 1.50 Å, while 2 other O atoms move 0.9 to 1.5 Å towards the site, and 4 atoms have between them formed 2 O–O bonds of 1.52 Å.", "At a charge of +1, DD-RSH-CAM leaves a force of 2.5 eV/Å, net of any in the perfect cell, on an atom of a localised state that misses being stable by 0.49 eV, so that state might gain up to some tenths of an eV by relaxing.", "In the study in r²SCAN, the last hole at a charge of +2 is bound hardly more deeply, if at all, than one that traps itself in the perfect crystal, which gains 0.85 eV with its self-interaction avoided. So it may belong or pass to the host, and that charge may not be stable. In our tests on nine oxides of Zn, Cd or main-group metals, DD-RSH-CAM's gap was always wider than the measured one, by 0.7 eV on average. So this gap may be too wide, and levels may lie nearer one edge or both than is given."], "on_the_method": {"known_error": "This sort of defect wasn't checked systematically, but donors' levels deeper than 0.1 eV were 0.4 eV from measured ones on average, and anion vacancies' 0.2 eV."}}, "run_times": {"this_property": ["Our DFT code, r²SCAN DFPT permittivity and Born charges with their ground state (27 atoms, 24 k-points, further k-points of its own for the field's response): 16 s on 16 vCPUs (AMD EPYC).", "Our DFT code, RPA@r²SCAN dielectric matrix at one q-point with its ground state (27 atoms, 3 k-points, 1,527 empty bands, 150 eV screening cutoff): 4.3 min on 16 vCPUs (Intel Xeon).", "Our DFT code, DD-RSH-CAM single point (27 atoms, 15 k-points): 3.4 min on 16 vCPUs (Intel Xeon).", "Our DFT code, DD-RSH-CAM's screened stand-in single point with band energies (27 atoms, 15 k-points, bands at 2 k-points): 93 s on 16 vCPUs (Intel Xeon).", "Our DFT code, r²SCAN single point (27 atoms, 24 k-points): 25 s on 4 vCPUs (Intel Xeon).", "Our DFT code, HSE06 single point with band energies (27 atoms, 15 k-points, bands at 2 k-points): 97 s on 16 vCPUs (Intel Xeon).", "Our DFT code, r²SCAN single point with band energies (27 atoms, 50 k-points, bands at 4 k-points): 13 s on 16 vCPUs (Intel Xeon).", "Our DFT code, r²SCAN DFPT Γ-point phonons, permittivity and Born charges with their ground state (27 atoms, 24 k-points, further k-points of its own for the field's response): 82 s on 16 vCPUs (Intel Xeon).", "pydefect, finite-size charge corrections, 42 runs: 2 to 4 s each on 4 vCPUs, summing to 1.8 min.", "Its runs, timed or not, include those on the perfect crystal, and the semilocal search for the defect's structures."]}}